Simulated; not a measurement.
{"film": "amorphous Ga–Zn oxide (Ga:Zn = 1:2)", "defect": "one added H", "method": "Plane-wave PAW DFT in VASP 6.6.1, with the potentials In_d, Ga_d_GW, Zn, O and H, at 450 eV, in a periodic amorphous cell of about 72 metal atoms, made self-consistent at the one k-point (¼, ¼, ¼). Each run begins with a rough one in PBEsol, which in a charged cell gives a BRMIX warning, as it starts from neutral atoms. Every run is a single point at a structure that r²SCAN relaxed in our DFT code, in a cell that a learned potential had quenched. A defect's structure is a minimum from a search about one site. It needn't be the lowest there, nor its charge the stable one. The cell has one defect for about 100 O, and a uniform background cancels any charge. Its O are matched to the perfect film's by the least movement, which also names any vacant site, and a distance from the defect is from the nearest of that site and its H. r²SCAN and LAK are meta-GGAs, and HSE06 is a screened hybrid. A shift is a core electron's binding energy, as XPS sees it, less its element's mean in the perfect cell. An initial-state shift has no hole, and is that of the depth of r²SCAN's 1s level, for the metals too. A shift with the hole comes from the cost in total energy of taking an electron from one atom's O 1s, In 3d, Ga 2p or Zn 2p shell and out of the cell, while the valence electrons relax, without spin, and the atoms and the other core electrons are held. That cost less the 1s level's depth is set against its mean over eight O, or two atoms of that metal, drawn at random from the perfect cell, and the difference is added to the initial-state shift. A defect's cell is aligned with the perfect one on the levels of the half of the atoms that lie furthest from the defect. The atoms described are any hydroxyl's O, the nearest metal to any H on metal and, where electrons are trapped, the nearby metal or pair of metals whose spheres gain most s electrons in r²SCAN. Beside an H, those must also match the metals that hold the electrons in our DFT code. If that leaves no O or no metal, the most changed one is added, which is that within 4 Å whose 1s level the defect moves most, up or down. In, Ga and Zn count as bonded to O within 2.65, 2.35 and 2.5 Å, and to H within 2.45, 2.2 and 2.25, and H to O within 1.3.", "film's_making": "The film is modelled by 7 cubic, periodic and stoichiometric cells of 156 atoms, with no surface and no hydrogen of their own. A learned potential cooled each from a melt, at 30 K/ps from 1,900 to 700 K, at no pressure. Most compositions were cooled more slowly, but those like this one then tend to crystallise. 1 more of this film's cells was dropped for beginning to crystallise. r²SCAN relaxed the cells to zero pressure, though a cube keeps a shear stress of about 1 GPa, and aged them: it put a vacancy (neutral, and +2) or a proton at each O, or a hydride beside each metal atom, relaxed, undid that and relaxed again, and kept any form that was over 0.04 eV lower with no O–O or metal–metal bond. A wider search can still find lower ones. A sputtered or ALD film isn't made so, and its structure may differ.", "known_errors": "An initial-state shift can have the wrong sign beside a defect: in our first 450 or so defects, r²SCAN's hole added 0.4 to 1.0 eV at a hydroxyl, and took 0.3 to 1.0 eV from a metal with trapped electrons, 0.2 ± 0.1 from a hydride's metal and 0.1 ± 0.2 from an O beside a vacancy. Beside a charged defect that was alone, with no free carriers, the shifts would be roughly 0.2 eV higher for each positive charge and lower for each negative one, which can be 100% of them, and that isn't added. The few drawn atoms leave the zero of the shifts with a hole unsure by about 0.04 eV, or 8% of a shift of 0.5 eV. In five defects' cells, a cutoff of 600 eV or four k-points moved r²SCAN's shifts by at most 0.01 eV, or 2% of their mean size. Between gases, such shifts were within about 5% of those of PySCF with all electrons, though each metal had only two or three gases. No larger cell was tried, and no second code has repeated a film.", "lab_check": "Against hydroxyls' measured O 1s shifts in eight crystalline hydroxides and oxyhydroxides, r²SCAN's were 14% (0.16 eV) off on average, mostly too small, which passes our bar of 25%. LAK's and HSE06's were 12% off. In amorphous InGaZnO₄, ZnGa₂O₄ and ZnAl₂O₄, seven separations of O 1s from a metal's line, less the same in that metal's own oxide, were 92% (0.23 eV) off in r²SCAN, which misses that bar, though the sources themselves scatter by 0.1 to 0.3 eV. The shifts of metal–metal bonds in GaSe and InSe had the right sign and were 33% too small, but are too few for a test. No shift at a vacancy or a hydride was checked.", "series": "XPS shifts: added H atoms in amorphous Ga–Zn oxide (Ga:Zn = 1:2)", "cell": {"name": "cell 7, site 107", "atoms_with_no_defect": "Ga24 Zn48 O84", "side_Å": 12.62, "film's_density_g/cm³": 5.14}, "charge": "−1", "hydrogen_is": "H on metal", "atoms_within_4_Å_of_the_defect_or_described_below,_by_their_numbers_in_this_cell,_xyz_in_Å": "H 156: 0.00 0.00 0.00; Zn 36: -1.38 -0.09 -0.77; Zn 57: -0.62 0.42 1.81; O 93: 2.47 -0.84 -0.12; O 130: 0.33 -1.51 2.12; O 107: -2.34 -0.53 1.24; Zn 35: 1.47 -1.28 -1.92; O 138: -0.78 2.34 1.31; Zn 68: 1.57 -2.30 0.79; Zn 65: 2.68 0.49 1.26; O 133: -2.03 1.51 -1.66; O 126: 2.10 2.21 0.71; O 108: 0.97 -2.90 -0.89; Zn 58: -1.92 2.61 -0.13; O 135: -0.01 -0.70 -3.21; O 81: -2.42 -1.36 -1.77; Zn 55: -1.51 -2.25 1.87; Ga 1: 0.75 3.34 1.24; O 125: -1.01 0.42 3.74", "about_this_form": ["This form came from a search for H on metal, which usually isn't the lowest at this charge: in r²SCAN a hydroxyl beside a metal–metal bond is often lower.", "The film doesn't go back once this defect is undone, so its changes include a lasting rearrangement."], "atoms": [{"line": "O 1s of atom 133", "is": "the most changed O within 4 Å", "neighbours_(and_how_many_O_each_metal_has)": "Zn at 1.89 Å (4 O), Zn at 1.92 Å (4 O), Zn at 1.94 Å (3 O), Zn at 2.14 Å (4 O)", "from_the_defect_Å": 3.03, "in_the_perfect_film": "Zn at 1.85 Å (4 O), Zn at 1.88 Å (4 O), Zn at 1.89 Å (4 O)", "moved_from_there_Å": 0.53, "initial-state_shift_in_r²SCAN_eV": -0.17, "of_which_the_change_from_the_perfect_film_eV": 0.7, "shift_with_the_hole_eV": {"r²SCAN": -0.12, "LAK": -0.13, "HSE06": -0.14}}, {"line": "Zn 2p of atom 36", "is": "the nearest metal to an H on metal", "neighbours": "O at 1.92, 1.94 and 2.27 Å; H at 1.58 Å; nearest metal Zn at 2.73 Å", "from_the_defect_Å": 1.58, "in_the_perfect_film": "O at 1.88, 1.96, 2.07 and 2.10 Å; nearest metal Ga at 2.82 Å", "moved_from_there_Å": 1.98, "initial-state_shift_in_r²SCAN_eV": 0.82, "of_which_the_change_from_the_perfect_film_eV": 0.78, "shift_with_the_hole_eV": {"r²SCAN": 0.45, "LAK": 0.42, "HSE06": 0.41}}], "other_atoms_within_4_Å": {"columns": "the atom (and its neighbours), its distance from the defect in Å, its initial-state shift in r²SCAN, and the change in that from the perfect film, in eV", "rows": ["Zn 57 (4 O and 1 H, was 4 O) 1.96 0.40 0.11", "O 93 (Zn4) 2.61 -0.21 0.10", "O 130 (GaZn3) 2.62 0.45 -0.13", "O 107 (GaZn3) 2.70 0.17 -0.14", "Zn 35 (4 O) 2.74 0.20 0.28", "O 138 (GaZn2) 2.80 0.22 -0.04", "Zn 68 (4 O) 2.89 0.38 0.09", "Zn 65 (4 O) 3.00 0.15 0.13", "O 126 (Ga2Zn) 3.13 0.07 0.12", "O 108 (GaZn2) 3.18 -0.04 0.16", "Zn 58 (4 O) 3.24 0.46 0.55", "O 135 (Ga2Zn) 3.28 0.32 0.29", "O 81 (Ga2Zn) 3.29 0.47 0.49", "Zn 55 (4 O) 3.29 0.16 0.25", "Ga 1 (4 O) 3.64 0.02 0.03", "O 125 (Zn4) 3.89 -0.17 -0.02"]}, "initial-state_shifts_in_r²SCAN_of_the_cell's_84_O": {"mean_change_from_the_perfect_film_of_the_10_within_4_Å_eV": 0.15, "greatest_eV": {"here": 1.19, "at_the_same_sites_in_the_perfect_film": 1.23}, "number_over_+0.8_eV": {"here": 4, "at_the_same_sites_in_the_perfect_film": 1}}, "rough_addition_to_the_shifts_beside_the_defect_if_it_were_alone,_with_no_background_or_free_carriers,_as_a_point_charge_in_the_film's_calculated_static_permittivity_eV": -0.25, "mean_seconds_for_one_hole_on_16_vCPUs,_with_the_last_two_starting_from_r²SCAN's_orbitals": {"the start in PBEsol": 181, "r²SCAN": 224, "LAK": 242, "HSE06": 2266}, "run_times": ["r²SCAN ground state, with core levels and field gradients, in VASP, 2 runs (156 to 157 atoms): 470 to 550 s each on 16 vCPUs (AMD EPYC).", "single points with a core hole in r²SCAN, then LAK, then HSE06, in VASP, 2 runs (157 atoms): 2,748 to 3,080 s each on 16 vCPUs (AMD EPYC, Intel Xeon).", "LAK ground state, with core levels and field gradients, in VASP (157 atoms): 433 s on 16 vCPUs (Intel Xeon).", "HSE06 ground state, with core levels and field gradients, in VASP (157 atoms): 4,417 s on 16 vCPUs (AMD EPYC)."]}